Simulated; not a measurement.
{"fragment": "Al(CH3)Cp", "formula": "AlC6H8", "abbreviations": {"Cp": "cyclopentadienyl, C5H5"}, "face": "θ-CuAl₂(101)", "about": "Part of a network of reactions for the thermal atomic layer deposition of CuAl2 on itself. The slab was cut from the crystal at rev-vdW-DF2's lattice (a = 6.044, c = 4.870 Å), and is 6.3 Å thick, with its lowest 42% of atoms held and Al and Cu outermost. In rev-vdW-DF2 its surface energy is 20% above that of the lowest face that was tried, (001), at chemical potentials midway between those of the film's equilibria with its two neighbouring solids. In rev-vdW-DF2's tests of this slab with Cl, CO and an adatom, a finer k-mesh than the energies' moved an energy of adsorption by up to 0.03 eV (2.5%), a wider cell (where the site was the same) by 0.01 eV (1.1%), and more held layers by 0.11 eV (10.4%), where the percentages are of those energies' mean size. By rev-vdW-DF2's static energies this ending would take up more Al even at the film's Al-poor limit, so a lone fragment here binds to a face that would probably be partly covered. The film is taken to be this form of the crystal, though it may grow in another, or be amorphous.", "method": "Plane-wave PAW DFT. rev-vdW-DF2 made the structures and vibrations, from starts that learned potentials proposed, and r²SCAN+rVV10, optB88-vdW and RPBE are single points on those structures. optB88-vdW is close kin to rev-vdW-DF2, so their agreement shows little, and RPBE has no dispersion, so it binds large fragments too weakly. A star marks what is adsorbed. Each fragment is alone in its cell on a clean face, where a film that grows is crowded and rough. Energies are electronic, with no zero-point energy unless they say so. The slab is Al48Cu24, with its lowest 30 atoms held, in a cell of 1.41 nm² by 25 Å, with a dipole correction. Its k-mesh is 2×2 shifted for structures and 3×3 shifted for energies, which are extrapolated from a Gaussian smearing of 0.2 eV. Each energy had a search for lower electronic states. rev-vdW-DF2's also tested for a magnet, and the other methods have spin only where it found one. Free molecules and solids were relaxed in rev-vdW-DF2 too, in cells and meshes of their own, and each method has one cutoff for them and the slab. Atoms count as bonded within 1.22 times the sum of their covalent radii plus 0.1 Å, and hollows of different stacking aren't told apart. Wavenumbers are with the slab held still, so by the reduced mass the stretch of a bond to one of its atoms is too low, by up to about half where that atom is much the lighter.", "search": "The learned potential PET-MAD relaxed 112 starts, which were made by docking it at random sites. It then tried 96 changes to the lowest. Another learned potential relaxed 144 more starts. DFT relaxed 5 of the proposed structures.", "known_errors": ["Against 9 binding energies of H, O and small molecules on Ru, Rh and Ir, derived from measurements, the mean absolute error was 0.33 eV (29% of the mean size) in rev-vdW-DF2, 0.49 (43%) in r²SCAN+rVV10, 0.33 (29%) in optB88-vdW and 0.29 (25%) in RPBE. In rev-vdW-DF2, all of them were too strong. RPBE's error is mostly that of NH₃ and two alkanes, which it binds too weakly or not at all. In rev-vdW-DF2, 7 differences between them of over 0.2 eV (0.61 on average) were 25% off, and 100% had the right sign. So rev-vdW-DF2 missed our pass mark (0.2 eV and 25%, with differences under 50% off and 85% right in sign). Trends between faces are barely tested. No measured case had a halogen, a precursor or a large ligand, or was on Mo or a compound.", "In all 26 whole reactions that were checked against tabulated enthalpies (of metal halides, carbonyls and RuO₄), all four methods put the way from the gaseous precursor to the film too far uphill, by a mean 1.6 to 1.9 eV a molecule (47% to 57% of the mean size). Their spread doesn't show this error, and how it's shared among the steps is unknown.", "A random 75 early fragments were searched again, about three times as hard and from another seed. In rev-vdW-DF2 that found a state over 0.1 eV lower (3% of a mean formation energy) in 6 of them, by at most 0.8 eV. The larger ones among them had had about 50 to 65 starts on PET-MAD, where later ones have 112."], "first_starts_that_became_something_else_on_PET-MAD": {"Al(Cp)* + CH3*": 9}, "formation_energy_eV": {"reaction": "Al(solid) + 6 CH4(g) → Al(CH3)(Cp)* + 8 H2(g)", "rev-vdW-DF2": 5.46, "r²SCAN+rVV10": 6.02, "optB88-vdW": 5.3, "RPBE": 7.11, "range": "1.81 eV, 30% of their mean size (0.72 eV without RPBE)", "signs": "agree"}, "in_rev-vdW-DF2": {"bonded": "Al to 1 Al and 1 Cu; C to 1 Al", "bonds_to_the_slab_Å": {"Al1–Cu(s)": [2.31], "Al1–Al(s)": [3.01], "C8–Al(s)": [2.37]}, "own_bonds_Å": {"Al1–C2": 1.97, "Al1–C6": 2.5, "C6–C8": 1.42, "C8–C10": 1.44, "C10–C12": 1.39, "Al1–C14": 2.23, "C6–C14": 1.43, "C12–C14": 1.43}, "bader_charge_e": 0.31, "bader_charges_e": {"Al1": 1.8, "C2": -0.73, "C6": -0.16, "C8": -0.3, "C10": -0.15, "C12": -0.04, "C14": -0.36}, "work_function_eV": {"clean": 4.6, "with_it": 4.06}, "d_band_centre_of_the_bonded_atoms_when_clean_eV": -3.3, "largest_move_of_a_slab_atom_Å": 0.1, "wavenumbers_cm-1": "43 53 60 60 90 99 124 138 146 192 232 308 570 577 611 617 648 718 758 766 810 821 842 875 983 1007 1043 1054 1105 1175 1236 1342 1345 1387 1394 1402 1431 2919 2991 3001 3077 3077 3087 3124 3131", "poses_and_their_eV_above_it_on_the_structures_mesh": [["Al to 2 Al and 1 Cu; C to 1 Al", -0.02], ["Al to 1 Al and 1 Cu; C to 1 Al", 0.0], ["Al to 1 Al and 1 Cu", 0.17]], "structure_Å": "Al1 0.00 0.00 1.76; C2 -1.61 -0.33 2.85; H3 -1.78 -1.40 3.01; H4 -1.53 0.15 3.84; H5 -2.52 0.08 2.36; C6 1.56 -1.50 3.01; H7 0.78 -2.19 3.35; C8 2.74 -1.87 2.31; H9 3.06 -2.90 2.16; C10 3.57 -0.70 2.20; H11 4.57 -0.66 1.77; C12 2.89 0.37 2.78; H13 3.24 1.40 2.82; C14 1.64 -0.10 3.28; H15 1.01 0.44 3.99; Cu(s) 0.74 0.29 -0.40; Al(s) -0.65 2.34 -0.02; Al(s) 2.41 -1.42 0.01"}, "run_times": ["a search for a fragment's poses with the learned potential PET-MAD (87 atoms): 1,265 s on 16 vCPUs (Intel Xeon).", "relaxations with a learned potential, and not DFT (87 atoms): 32 s on one shared H100.", "rev-vdW-DF2 relaxation of a slab, 6 runs (72 to 87 atoms): 53 to 511 s each on 16 vCPUs (AMD EPYC, Intel Xeon).", "rev-vdW-DF2 single point on a slab, with a search for lower electronic states, 4 runs (72 to 87 atoms): 18 to 318 s each on 16 vCPUs (AMD EPYC, Intel Xeon).", "r²SCAN+rVV10 single point on a slab, with a search for lower electronic states, 2 runs (72 to 87 atoms): 136 to 322 s each on 16 vCPUs (AMD EPYC, Intel Xeon).", "optB88-vdW single point on a slab, with a search for lower electronic states, 2 runs (72 to 87 atoms): 32 to 103 s each on 16 vCPUs (Intel Xeon).", "RPBE single point on a slab, with a search for lower electronic states, 2 runs (72 to 87 atoms): 27 to 57 s each on 16 vCPUs (AMD EPYC).", "rev-vdW-DF2 force constants of an adsorbate by finite differences in the DFT code, 3 runs (87 atoms): 434 to 964 s each on 16 vCPUs (AMD EPYC, Intel Xeon)."]}